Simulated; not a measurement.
{"formula": "MnFe3P2", "space_group": "Pm", "property": "magnetic ground state among collinear orders", "method": {"name": "r²SCAN", "program": "dft", "known_error": "On metals of V to Ni other than oxides and halides in our tests, it told rightly whether a magnet has a net moment or is an antiferromagnet in 82 of 96, made strong magnets' net moments 14% too large on average, and gave moments to 13 of 22 that have no magnetic order. Its competing phases and elements may have used any of our builds. Put on one zero, their energies agreed within 0.13 meV per atom in nine of ten, but about one magnetic run in fifty ended in another state."}, "notes": ["The moments are spins alone, and a site's is that within a sphere whose radius is about 0.4 of its atom's shortest bond.", "A label such as Mn1 counts that element's sites, in the structure's order.", "Moments that are too large can reverse the polarisation's sign, as they do in iron.", "r²SCAN puts the magnetic metals Cr, Fe and Co too low in energy beside many of their compounds, so one that has been made can seem unstable, most of all where that element is among its competing phases.", "In our tests r²SCAN made most magnetic metals' net moments too large, a few by over half. A weak moment can be several times too large, and even a large one may not be real."], "caution": "Some of these results are doubtful; see the notes after them.", "values": {"magnetic_order": "ferromagnetic", "kind_of_order_is_decided_in_this_method": false, "net_moment_μB_per_formula_unit": 8.14, "magnetisation_T": 1.39, "site_moments_μB": {"Mn1": 3.14, "Mn2": 3.02, "Mn3": 3.15, "Fe1": 2.57, "Fe2": 2.6, "Fe3": 2.59, "Fe4": 0.45, "Fe5": 1.9, "Fe6": 1.73, "Fe7": 0.55, "Fe8": 1.79, "Fe9": 1.83, "P1": -0.05, "P2": -0.06, "P3": -0.07, "P4": -0.09, "P5": -0.07, "P6": -0.09}, "spin_polarisation_at_fermi_level_percent": -1, "list_of_orders": [{"order": "parallel spins", "energy_meV_per_magnetic_atom": 0}, {"order": "spins opposed in none of the Fe1–Fe5 pairs at 2.57 Å, none of the Fe2–Fe8 pairs at 2.58 Å, none of the Fe6–Mn2 pairs at 2.60 Å, all of the Fe7–Mn1 pairs at 2.63 Å and none of the Fe2–Fe5 pairs at 2.65 Å", "energy_meV_per_magnetic_atom": 52}, {"order": "spins opposed in none of the Fe1–Fe5 pairs at 2.57 Å, none of the Fe2–Fe8 pairs at 2.58 Å, all of the Fe6–Mn2 pairs at 2.60 Å, none of the Fe7–Mn1 pairs at 2.63 Å and none of the Fe2–Fe5 pairs at 2.65 Å", "energy_meV_per_magnetic_atom": 56}, {"order": "spins opposed in all of the Fe1–Fe5 pairs at 2.57 Å, none of the Fe2–Fe8 pairs at 2.58 Å, all of the Fe6–Mn2 pairs at 2.60 Å, none of the Fe7–Mn1 pairs at 2.63 Å and none of the Fe2–Fe5 pairs at 2.65 Å", "energy_meV_per_magnetic_atom": 84}]}, "structure": {"cell": {"a": 5.935, "b": 3.306, "c": 10.411, "beta": 90.15}, "sites": [["Mn", "1a", 0, 0, 0], ["Mn", "1a", 0.0954, 0, 0.7068], ["Mn", "1a", 0.5026, 0, 0.5013], ["Fe", "1a", 0.0972, 0, 0.2879], ["Fe", "1a", 0.5931, 0, 0.2094], ["Fe", "1a", 0.5994, 0, 0.791], ["Fe", "1b", 0.157, 0.5, 0.4971], ["Fe", "1b", 0.274, 0.5, 0.1279], ["Fe", "1b", 0.274, 0.5, 0.8707], ["Fe", "1b", 0.6563, 0.5, 0.9999], ["Fe", "1b", 0.7734, 0.5, 0.3695], ["Fe", "1b", 0.7728, 0.5, 0.6265], ["P", "1a", 0.4166, 0, 0.9978], ["P", "1a", 0.9181, 0, 0.497], ["P", "1b", 0.3931, 0.5, 0.337], ["P", "1b", 0.392, 0.5, 0.663], ["P", "1b", 0.8917, 0.5, 0.1622], ["P", "1b", 0.8927, 0.5, 0.8363]], "relaxed_in": "r²SCAN", "starting_structure": "a calculated one from the Materials Project"}, "ground_state": {"method": "r²SCAN", "program": "dft", "energy_above_hull_meV_per_atom": 27}, "notes_on_the_results": {"notes": ["By their coarse meshes of k-points, the list's energies can be several meV off.", "The polarisation is averaged over about 0.1 eV, and is negative since it favours the minority spin.", "The magnetic order is undecided, since the lowest states are too close to rank with confidence. One of them has a net moment of 7.5 μB per formula unit, and the values are for another.", "This is the lowest state found from 62 collinear starts. The list's distances and energies, per magnetic atom, are from rougher runs with fewer k-points, on one structure close to the final one. With the two compared states relaxed and with the full k-points, the best other state (spins opposed in none of the Fe1–Fe5 pairs at 2.57 Å, none of Fe2–Fe8 at 2.58 Å, none of Fe6–Mn2 at 2.60 Å, none of Fe7–Mn1 at 2.63 Å and all of Fe2–Fe5 at 2.65 Å) lies 8.7 meV per magnetic atom higher. The list leaves out further states, from +103 up. The atoms that count as magnetic here are all of the Mn and 8/9 of the Fe.", "The best other state has relaxed into a structure that differs from the ground state's by a strain of up to 1.9% and shifts of up to 0.10 Å. A start with parallel spins that is relaxed from there reaches no clearly lower form."]}}